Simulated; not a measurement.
{"formula": "ZnAs2", "space_group": "P4_32_12", "property": "effective masses", "method": {"name": "r²SCAN without spin–orbit coupling or phonons, as the bare bands' conductivity masses, averaged over each edge's carriers at 300 K", "program": "The DFT code and BoltzTraP2 26.3.1", "known_error": "In our tests against HSE06 with spin–orbit coupling, r²SCAN's mean masses were 8% off for the electrons of 12 semiconductors and 13% off for the holes of nine, which were mostly too light."}, "notes": ["A carrier's mass is the harmonic mean over directions.", "The distance to the next band is the least at one k-point, among the states within 0.1 eV of the edge.", "Coordinates of k are in the reciprocal axes of the conventional cell.", "The remaining notes are on the crystal's structure and ground state.", "The gap in r²SCAN is typically 20 to 30% too narrow, by our tests."], "values": {"electron_mass_mₑ": 0.66, "electron_masses_by_direction_mₑ": {"in the ab plane": 0.52, "along c": 1.4}, "electron_density_of_states_mass_mₑ": 2.0, "effective_density_of_conduction_states_at_300_K_per_cm3": 7.1e+19, "conduction_bottom_at": "near k = (0.13, 0.13, 0)", "distance_to_the_next_conduction_band_eV": 0.0, "hole_mass_mₑ": 0.52, "hole_masses_by_direction_mₑ": {"in the ab plane": 0.69, "along c": 0.34}, "hole_density_of_states_mass_mₑ": 1.4, "effective_density_of_valence_states_at_300_K_per_cm3": 4.2e+19, "valence_top_at": "near k = (0.44, 0.44, 0)", "distance_to_the_next_valence_band_eV": 0.0}, "measured": ["Measured on ZnAs2 (monoclinic, P21/c): electron mass 0.35 m_e.", "Measured on ZnAs2 (monoclinic, P21/c): hole mass 2.45 m_e.", "Measured on ZnAs2 (P21/c): hole mass 0.89 m_e (analysis of exciton-polariton optical spectra)."], "structure": {"cell": {"a": 5.378, "c": 19.338}, "sites": [["Zn", "8b", 0.14, 0.3498, 0.1983], ["As", "8b", 0.004, 0.9796, 0.8736], ["As", "8b", 0.1728, 0.6886, 0.4455]], "relaxed_in": "r²SCAN", "starting_structure": "a guess, made by putting other elements into another crystal's structure, and relaxing or resizing it with learned potentials"}, "ground_state": {"method": "r²SCAN", "program": "dft", "energy_above_hull_meV_per_atom": 0, "magnetic_order": "none"}, "run_times": {"this_property": ["r²SCAN single point with band energies, 6 runs (24 atoms, 18 k-points): from 25 s (bands at 24 k-points) to 3.1 min (bands at 320 k-points) on 16 vCPUs (AMD EPYC), summing to 12 min.", "r²SCAN single point with band energies (24 atoms, 18 k-points, bands at 2 k-points): 24 s on 4 vCPUs (AMD EPYC).", "BoltzTraP2, band interpolation and Boltzmann transport (24 atoms, 11 bands, 604 irreducible k-points): 11 s on 4 vCPUs (AMD EPYC).", "Together these used 3.3 vCPU-hours."]}}